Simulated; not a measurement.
{"formula": "RbSn2Br5", "space_group": "I4/mcm", "property": "the band gap in LAK, TASK, mTASK or HLE17, semilocal stand-ins for a hybrid", "method": {"name": "a meta-GGA made for gaps, starting from the crystal as relaxed in r²SCAN+rVV10", "program": "VASP 6.6.1", "settings": {"functional": "mTASK"}, "run_in": "mTASK", "in_general": "Each meta-GGA is self-consistent on the ground state's structure and magnetic order, without spin–orbit coupling. Against measured gaps, our mean signed errors for s–p semiconductors and for insulators over 4.5 eV were: TASK +0.1 and −0.5 eV, mTASK +0.4 and +0.5, LAK −0.2 and −2.4, HLE17 −0.3 and −1.7, and r²SCAN −0.6 and −2.5. All were low for oxides with empty d shells, and TASK averaged −0.7 in oxides and fluorides. VASP gives the levels, and our own scripts find the band edges. Any check in GPAW calls Libxc through a wrapper of our own for LAK and HLE17, and makes some of its PAW files afresh."}, "structure": {"cell": {"a": 8.355, "c": 14.604}, "sites": [["Rb", "4a", 0, 0, 0.25], ["Sn", "8h", 0.1777, 0.6777, 0], ["Br", "4c", 0, 0, 0], ["Br", "16l", 0.1605, 0.6605, 0.364]], "relaxed_in": "r²SCAN+rVV10", "starting_structure": "a calculated one from the Materials Project"}, "values": {"band_gap_in_mTASK_in_eV": 3.3, "excess_of_the_least_direct_gap_over_the_band_gap_in_mTASK_in_eV": 0.24}, "notes_on_the_results": {"notes": ["Band gap in mTASK, by VASP, on the structure that r²SCAN+rVV10 gave: 3.30 eV, indirect, from a point near k = (0.3, 0.3, 1) to the zone-boundary point k = (0, 0, 1). The least direct gap is 3.54 eV, at a point near k = (0.05, 0.04, 1). Here k is in the reciprocal axes of the conventional cell.", "Band gap in r²SCAN+rVV10 itself, by our DFT code in the ground state: 2.54 eV, indirect, from a point near k = (0.3, 0.3, 1) to the zone-boundary point k = (0, 0, 1)."]}, "run_times": {"this_calculation": ["VASP, mTASK ground state and band-edge search (16 atoms, 16 k-points): 10 min on 16 vCPUs (AMD EPYC)."]}}